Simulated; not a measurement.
{"formula": "CaS2O3·6H2O", "space_group": "P-1", "property": "Bader charges", "method": {"name": "r²SCAN+rVV10, with Bader's analysis of the density", "program": "our DFT code", "known_error": "In our tests on over 100 crystals, our DFT code's and VASP's mean charges of an element differed by 0.01 e in the median, and by about 0.3 e at most, in perchlorates, where our DFT code's match a calculation with all the electrons."}, "notes": ["Sites are numbered by element in the order of the structure's list, and are given only where an element's atoms differ by 0.05 e or more.", "A Bader charge is not an oxidation state: in a salt it's usually smaller, and in an alloy it also counts how the atoms share the space.", "Our own script averages the atoms' charges, and gives any maximum of the density on a bond between two like atoms of a non-metal or metalloid to those atoms.", "The remaining notes are on the crystal's structure and ground state.", "The gap in r²SCAN+rVV10 is typically 20 to 30% too narrow, by our tests."], "structure": {"cell": {"a": 5.708, "b": 7.355, "c": 11.074, "alpha": 72.07, "beta": 80.68, "gamma": 87.53}, "sites": [["Ca", "2i", 0.0895, 0.3903, 0.2635], ["H", "2i", -0.0102, 0.7783, 0.0988], ["H", "2i", 0.0329, 0.0395, 0.6163], ["H", "2i", 0.0722, 0.3355, 0.5464], ["H", "2i", 0.1317, 0.9689, 0.7459], ["H", "2i", 0.1707, 0.7297, 0.4744], ["H", "2i", 0.1922, 0.6594, 0.931], ["H", "2i", 0.2623, 0.7804, 0.1029], ["H", "2i", 0.3035, 0.3869, -0.0071], ["H", "2i", 0.3587, 0.6645, 0.8034], ["H", "2i", 0.3576, 0.189, 0.0893], ["H", "2i", 0.4462, 0.0633, 0.3535], ["H", "2i", 0.4619, 0.2226, 0.416], ["S", "2i", 0.3789, 0.1004, 0.8537], ["S", "2i", 0.4454, 0.3014, 0.6803], ["O", "2i", -0.0007, 0.7335, 0.5014], ["O", "2i", 0.0336, 0.9304, 0.6938], ["O", "2i", 0.137, 0.7068, 0.0886], ["O", "2i", 0.222, 0.5968, 0.8637], ["O", "2i", 0.2269, 0.4128, 0.6554], ["O", "2i", 0.3061, 0.3181, 0.0835], ["O", "2i", 0.3579, 0.576, 0.321], ["O", "2i", 0.4352, 0.2013, 0.3367], ["O", "2i", 0.4859, 0.7981, 0.4182]], "relaxed_in": "r²SCAN+rVV10", "starting_structure": "a measured one from the Crystallography Open Database"}, "values": {"mean_charges_e": {"Ca": 1.69, "H": 0.62, "S": 1.32, "O": -1.31}, "charges_of_unlike_sites_e": {"S1": -0.53, "S2": 3.17, "O1": -1.25, "O2": -1.25, "O3": -1.23, "O4": -1.27, "O5": -1.41, "O6": -1.25, "O7": -1.42, "O8": -1.25, "O9": -1.41}, "mean_basin_volumes_Å3": {"Ca": 11.5, "H": 2.0, "S": 17.6, "O": 16.4}}, "ground_state": {"method": "r²SCAN+rVV10", "program": "our DFT code", "energy_above_hull_meV_per_atom": 12, "magnetic_order": "none"}, "notes_on_the_results": {"notes": ["The remaining notes are on the crystal's structure and ground state.", "Its volume ends 5% smaller than in the measured structure from which it began. The calculation leaves out thermal and zero-point expansion."]}, "run_times": {"this_property": ["Our DFT code, r²SCAN+rVV10 single point with Bader charges (48 atoms, 96 k-points): 30 s on 16 vCPUs (AMD EPYC)."]}}